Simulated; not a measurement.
{"property": "migration barrier, by several methods", "host": "ZnSe", "host_structure": "zinc-blende", "defect": "interstitial W", "charge": 3, "unpaired_electrons": 3, "definition": "The highest point of the lowest path that was found on which the guest can travel without end in at least one direction, counted from the defect's lowest form (a form is a relaxed local minimum), at a fixed charge and spin. As for diffusion in equilibrium, the path needn't pass through that form, though a guest that starts there has to get out of it first. The guest may take a host atom's site while that atom stays beside it (within 3.3 Å for the lowest form, unless the path has a lower one, and about 4.7 Å on the way, or 0.3 Å more in the larger cell). It leaves out the energy to form the defect, and any trapping at others. That path is r²SCAN's, for travel in all three dimensions. A rough first look in r²SCAN tried the charges +4, +3, +2, +1 and 0. This one was taken as the lowest of those over part of the gap. It needn't be the stable one at a given Fermi level.", "in_every_method": "The structures are r²SCAN's, in fixed supercells on the host's r²SCAN lattice, and the other methods' values are at those. A method shares the doubts of those that it builds on. There is no zero-point, thermal or spin–orbit term, and the two functionals have no added dispersion term. The number of unpaired electrons is held. A charged cell has a uniform background, and no correction, which would nearly cancel in a barrier.", "check_against_measurements": "Only the two functionals were set against measurements of anything like this defect. The search can miss a lower form or path, which no later method would mend, and a measured barrier can include trapping or be along a harder direction.", "methods": [{"method": "r²SCAN", "program": "dft", "how": "Plane-wave PAW DFT, on the host's r²SCAN lattice, with the supercell fixed and all atoms free. Forms were relaxed from many starts and joined by climbing-image elastic bands, in r²SCAN at 420 eV, in 64 sites with 2×2×2 k-points. The search then went on from its low forms and hops in 128 sites with one mean-value k-point. In all it took 126 relaxations and 73 bands in r²SCAN. r²SCAN's barrier is from single points on the deciding structures, at 520 eV with 2×2×2 k-points. Those runs were made earlier, and aren't among the times below.", "known_error": "It missed 10 loosely measured barriers of interstitials, most in nitrides, by 0.43 eV on average (at worst 1.15 too low).", "barrier_eV": 1.39}, {"method": "HSE06", "program": "dft", "how": "r²SCAN's value, plus the change from r²SCAN to HSE06 in self-consistent single points, in 64 sites at 520 eV with 2×2×2 k-points.", "known_error": "With its own structures it did about as well as r²SCAN on those.", "barrier_eV": 1.56}, {"method": "RPA+ on r²SCAN's orbitals", "program": "dft", "how": "r²SCAN's value, plus the change from r²SCAN to exact exchange with random-phase correlation and a local short-range correction, evaluated once on r²SCAN's orbitals. That is for the whole cell of 64 sites at 500 eV, without the cores' correlation, at the one k-point (½, ½, 0).", "known_error": "It wasn't checked on this sort of defect, and was no nearer than r²SCAN to other guests' measured barriers. Another k-point moved its change by up to 0.24 eV in a test with a small gap, and by 0.03 or less in four others.", "barrier_eV": 1.57, "each_run_with_its_scf": ["53.0 minutes on 60 vCPUs, with 34 GiB", "80.0 minutes on 60 vCPUs, with 34 GiB"]}, {"method": "RPA+ on HSE06's orbitals", "program": "dft", "how": "HSE06's value, plus the change from HSE06 to exact exchange with random-phase correlation and a local short-range correction, evaluated once on HSE06's orbitals. That is for the whole cell of 64 sites at 500 eV, without the cores' correlation, at the one k-point (½, ½, 0).", "known_error": "It wasn't checked on this sort of defect, and was no nearer than r²SCAN to other guests' measured barriers. Other k-points moved its change by up to 0.05 eV in five hops in Si and Ge.", "barrier_eV": 1.56, "each_run_with_its_scf": ["88.4 minutes on 60 vCPUs, with 49 GiB", "67.3 minutes on 60 vCPUs, with 49 GiB"]}, {"method": "CCSD(T) embedded in RPA+", "program": "dft", "how": "The value in RPA+ on HSE06's orbitals, plus the change when coupled cluster with singles, doubles and perturbative triples replaces it for a region around the defect, in the same cell and at the same k-point. It keeps about 8 to 11 virtual natural orbitals for each occupied one, with an MP2 correction for more. The rest of the crystal stays in RPA+.", "known_error": "It wasn't checked on this sort of defect, and was no nearer than r²SCAN to other guests' measured barriers. A larger region or more virtual orbitals moved it by up to 0.03 eV in five simple closed-shell hops.", "why_null": "It wasn't run, since a region of whole shells, with all the nearest neighbours of the atoms that change, would have over about 33 occupied orbitals, the limit that was set for these machines' memory.", "barrier_eV": null}], "structures": {"about": "r²SCAN's places in the smaller cell, in Å, of the atoms near the change, at the minimum and then at the saddle, where like atoms are paired by nearness. The saddle needn't lie beside the minimum, so the arrows needn't show a single hop, and an atom's periodic image may be nearer to the guest than the place that is shown.", "unit_cell_ang": [[5.666, 0.0, 0.0], [0.0, 5.666, 0.0], [0.0, 0.0, 5.666]], "supercell_ang": [[0.0, -11.332, 0.0], [-11.332, 0.0, 0.0], [0.0, 0.0, -11.332]], "atoms": ["W 0.00 0.00 0.00 → 0.69 -0.69 -0.75", "Zn 1.59 -1.59 -1.61 → 1.40 -1.40 -4.06", "Se 2.93 -2.93 -2.93 → 2.82 -2.82 -2.77", "Se 0.00 0.01 -2.74 → -0.13 0.14 -2.94", "Se 2.74 0.00 0.00 → 2.89 0.06 0.03", "Se 0.00 -2.73 0.00 → -0.06 -2.88 0.03", "Se 0.00 -2.81 -5.67 → 0.04 -2.84 -5.64", "Se 2.81 0.01 -5.67 → 2.84 -0.03 -5.64", "Se 0.00 0.01 2.74 → -0.01 0.01 2.81", "Se -2.74 0.01 0.00 → -2.85 -0.02 0.02", "Se 0.00 2.75 0.00 → 0.03 2.85 0.02", "Zn -1.60 -1.59 1.59 → -1.47 -1.43 1.49", "Zn 1.60 1.60 1.60 → 1.44 1.48 1.49", "Zn -1.59 1.61 -1.59 → -1.62 1.63 -1.24", "Zn 4.29 -1.39 -4.29 → 4.37 -1.52 -4.20", "Zn 1.39 -4.28 -4.29 → 1.53 -4.36 -4.20", "Zn -1.46 -1.46 -4.26 → -1.64 -1.52 -4.38", "Zn 1.46 1.46 -4.26 → 1.53 1.64 -4.38", "Zn 1.46 -1.45 -7.08 → 1.41 -1.41 -7.17"]}, "run_times": ["r²SCAN single point, in the DFT code, 2 runs (65 atoms): 69 to 71 s each on 16 vCPUs (AMD EPYC).", "HSE06 single point, in the DFT code, 2 runs (65 atoms): 469 to 470 s each on 16 vCPUs (AMD EPYC).", "RPA+ single point on r²SCAN's orbitals, in the DFT code, 2 runs (65 atoms): 3,181 to 4,800 s each on 60 vCPUs (Intel Xeon).", "RPA+ single point on HSE06's orbitals, in the DFT code, 2 runs (65 atoms): 4,042 to 5,306 s each on 60 vCPUs (Intel Xeon)."]}